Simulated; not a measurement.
{"formula": "Co2Be", "space_group": "I4/mmm", "property": "relaxed structure and formation energy", "method": {"name": "r²SCAN", "program": "dft", "known_error": "On magnetic metals in our tests, it missed measured formation enthalpies by 0.08 eV per atom and volumes by 2% on average. Its competing phases and elements may have used any of our builds. Put on one zero, their energies agreed within 0.13 meV per atom in nine of ten, but about one magnetic run in fifty ended in another state."}, "notes": ["A learned potential took the relaxation's first steps, and DFT finished it. No distortion of lower symmetry was looked for, except any that an order of spins or orbitals brings, so the crystal may be unstable against one.", "The hull is built from a list of measured and predicted phases of these elements, in the same method. Most of those were relaxed by a learned potential and then loosely by DFT, which in a few left the potential's cell as it was.", "In our tests the cohesive energies of 22 transition metals missed by 0.4 eV per atom on average, and a compound carries its elements' errors in proportion.", "The states at the Fermi level are averaged over about 0.1 eV.", "The formation energy is relative to ferromagnetic fcc Co (lower in r²SCAN than its usual form) and hcp Be.", "Our list of phases has no other structure of this formula, so none was compared.", "r²SCAN puts the magnetic metals Cr, Fe and Co too low in energy beside many of their compounds, so one that has been made can seem unstable, most of all where that element is among its competing phases. In our tests, the formation energies of CoSb, Co₂P, Zr₂Co, HfCo₂, FeGe, FeSi and Cr₃Si lay about 0.1 to 0.2 eV per atom above measured ones, but those of Pt's alloys with Cr or Fe (CrPt₃, FePt, FePt₃ and Fe₃Pt) lay about as far below.", "r²SCAN can give a metal moments that are too large, or that the real one lacks, and can choose the wrong order."], "structure": {"cell": {"a": 2.565, "c": 8.561}, "sites": [["Co", "4e", 0, 0, 0.3398], ["Be", "2a", 0, 0, 0]], "relaxed_in": "r²SCAN", "before_relaxation": {"source": "a calculated one from the Alexandria database", "space_group": "I4/mmm", "cell": {"a": 2.557, "c": 8.693}, "sites": [["Co", "4e", 0, 0, 0.3416], ["Be", "2a", 0, 0, 0]]}}, "values": {"formation_energy_eV_per_atom": -0.108, "energy_above_hull_meV_per_atom": 12, "cohesive_energy_eV_per_atom": 4.52, "band_gap_eV": 0.0, "states_at_fermi_level_per_eV_per_atom": 0.49, "unenhanced_sommerfeld_coefficient_mJ_per_K2_per_mol_of_atoms": 1.17, "density_g_per_cm3": 7.48, "volume_Å3_per_atom": 9.39, "magnetic_order": "ferromagnetic", "kind_of_order_is_decided_in_this_method": true, "net_moment_μB_per_formula_unit": 2.76, "dimensions_of_bonding": 3, "is_polar": false, "nearest_neighbours_Å": {"Co–Be": 2.27}, "neighbours": {"Co": "4 Be at 2.27 Å and 9 Co (4 at 2.38, 4 at 2.57 and 1 at 2.74 Å)", "Be": "8 Co at 2.27 Å and 4 Be at 2.57 Å"}, "lowest_mixture_of_other_formulas": [{"formula": "Co5Be7", "space_group": "Immm", "share_of_atoms": 0.571, "formation_energy_eV_per_atom": -0.209, "structure_is_by_analogy": true}, {"formula": "Co", "share_of_atoms": 0.429}], "energy_above_that_mixture_meV_per_atom": 12}, "notes_on_the_results": {"notes": ["The relaxed crystal is itself among the listed phases, one from Alexandria."]}, "run_times": {"relaxation_and_ground_state": ["The learned potential PET-OMat, first guess at the structure, which DFT may not use (3 atoms): 7 s on 4 vCPUs (Intel Xeon).", "r²SCAN single point, 15 runs: from 3 s (3 atoms, 400 k-points, spin-polarised) to 15 s (6 atoms, 1,536 k-points, spin-polarised) on 4 vCPUs (Intel Xeon), summing to 2.1 min.", "r²SCAN single point (12 atoms, 400 k-points, spin-polarised, light settings): 10 s on 16 vCPUs (Intel Xeon).", "r²SCAN relaxation, 3 runs (spin-polarised): from 10 s (3 atoms, 1,200 k-points, 7 steps) to 41 s (3 atoms, 7,776 k-points, 6 steps) on 4 vCPUs (Intel Xeon), summing to 65 s.", "r²SCAN relaxation, 2 runs (6 atoms, spin-polarised, 8 steps): 13 s (800 k-points) and 13 s (1,536 k-points) on 16 vCPUs (Intel Xeon).", "r²SCAN single point with band energies (3 atoms, 7,776 k-points, bands at 625 k-points, spin-polarised): 14 s on 4 vCPUs (Intel Xeon 6975P-C).", "Together these used 24 vCPU-minutes."]}}